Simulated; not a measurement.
{"material": "amorphous Si₆₁La₃₀B₉ oxide", "family": "silicate glasses and oxynitrides", "design": {"base": "Si", "second": "La", "second_percent": 30, "third": "B", "third_percent": 9, "fourth": null, "fourth_percent": 0, "nitrogen": 0}, "nominal_atomic_percent": {"B": 3.21, "La": 10.7, "O": 64.35, "Si": 21.75}, "method": "One cell of this glass, which learned potentials quenched from the melt and DFT then relaxed. One cell's values scatter about the glass's. Springs kept the hot anions from pairing. So fast a quench leaves more disorder than a real glass has, and the composition may really crystallise or unmix. VASP then calculated the cells in r²SCAN+rVV10 at one k-point, without spin. A cell counts as relaxed if no force is over 0.15 eV/Å. A learned potential proposes how the ions follow a strain or a field, and directions in which it slides are pinned. That can leave one cell's modulus a fifth too high. The moduli are Voigt's averages, an upper bound. Neighbours are counted within 1.32 times the cation's usual distance to its three nearest anions, and their means are over the cations. The mean bond length averages each kind of bond's median. The formation energy is from the elements' crystals and molecules, whose runs had their own cutoff and k-meshes, with no correction. The electrons' responses are plain r²SCAN's. The spectrum is of independent electrons on a finer mesh, with the empty bands raised by HSE06's shift. Tauc's line is fitted where α is 30,000 to 200,000 per cm, and no gap is given where it ends well below the cells' lowest transitions. The index is at 633 nm, from ε∞ in a finite field, with that spectrum's dispersion.", "check_against_measurements": {"summary": "Against measurements on dense films and bulk glasses of oxides and oxynitrides, this method's mean error, and its root-mean-square error in a change, were: density 1% low and 5% (45 cases); Young's modulus 18% low and 21% (29 cases); index 1% high and 3% (34 cases); dielectric constant κ 3% low and 37% (76 cases); Tauc gap 13% low and 23% (31 cases, and 1 with no value). Over amorphous materials of all sorts, they were 1% high and 2% for 50 bond lengths, and 1% high and 13% for 53 coordination numbers. No formation energy or thermal conductivity was compared.", "properties": {"density": {"bar": "met", "least_change_taken_as_resolved": "12%"}, "Young's modulus": {"bar": "missed, with an error in a change of 21% (23% among films), against a bar of 11% and 64% for predicting no change", "least_change_taken_as_resolved": "26%"}, "refractive index": {"bar": "missed, with an error in a change of 4.1% among films, against a bar of 3.5% and 19% for predicting no change", "least_change_taken_as_resolved": "7%"}, "dielectric constant κ": {"bar": "missed, with an error in a change of 37% (45% among films), against a bar of 15% and 90% for predicting no change", "least_change_taken_as_resolved": "57%"}, "Tauc gap": {"bar": "missed, with an error in a change of 23%, against a bar of 9% and 39% for predicting no change", "least_change_taken_as_resolved": "26%"}, "mean bond length": {"bar": "missed, with an error in a change of 2.7% among films, against a bar of 2% and 22% for predicting no change", "least_change_taken_as_resolved": "4%"}, "mean coordination number": {"bar": "missed, with an error in a change of 13% (15% among films), against a bar of 10% and 69% for predicting no change", "least_change_taken_as_resolved": "17%"}}}, "known_limit": "In the comparison with measurements, five of nine films with much La or Zr had a calculated κ of 1.6 to 1.8 times the measured one, though two of LaLuO₃ had a third too little. So a rise in κ that comes from adding either may not be real.", "atoms_in_the_cell": {"B": 3, "La": 11, "O": 65, "Si": 22}, "density_g_per_cm3": 3.771, "youngs_modulus_gpa": 72.423, "mean_coordination": 4.944, "mean_bond_length_angstrom": 2.011, "formation_energy_ev_per_atom": -3.204, "bulk_modulus_gpa": 52.827, "shear_modulus_gpa": 28.479, "failures": [], "structure_from_the_learned_potential": {"cubic_cell_side_angstrom": 11.235, "positions_angstrom": {"B": [[10.288, 9.484, 10.867], [5.035, 2.005, 9.385], [2.319, 9.8, 6.79]], "La": [[1.611, 7.327, 9.629], [2.083, 7.069, 5.621], [3.871, 3.702, 0.94], [5.124, 8.437, 7.452], [5.669, 0.035, 1.417], [2.283, 2.959, 8.744], [7.423, 0.435, 4.953], [8.025, 10.801, 8.983], [3.466, 1.48, 4.443], [6.493, 4.608, 6.346], [10.909, 7.878, 2.04]], "O": [[3.377, 1.277, 1.662], [1.808, 7.439, 2.979], [10.637, 6.997, 5.79], [11.219, 1.578, 7.606], [1.73, 3.634, 0.005], [10.03, 7.271, 8.514], [7.807, 0.134, 0.034], [0.95, 1.983, 2.489], [10.72, 3.837, 1.457], [6.186, 10.742, 7.494], [6.101, 2.359, 1.002], [5.262, 1.358, 5.897], [6.289, 4.487, 10.875], [7.495, 8.445, 8.387], [2.703, 5.076, 4.764], [9.868, 1.219, 1.417], [1.056, 0.144, 0.621], [9.75, 2.528, 3.52], [1.342, 10.645, 7.349], [8.733, 0.892, 7.003], [3.723, 10.521, 6.767], [4.191, 2.647, 10.196], [10.763, 1.915, 10.331], [3.946, 8.12, 9.488], [11.079, 9.534, 3.603], [5.692, 6.985, 11.175], [3.89, 5.859, 2.486], [0.12, 8.578, 11.023], [3.98, 6.373, 7.065], [2.289, 1.824, 6.47], [8.453, 3.081, 10.945], [4.552, 3.907, 7.665], [4.056, 3.387, 3.287], [9.305, 4.999, 4.27], [10.077, 3.075, 5.978], [3.217, 7.586, 0.58], [0.755, 5.832, 7.69], [9.065, 8.9, 10.239], [5.792, 5.922, 8.739], [9.084, 7.482, 3.817], [9.158, 5.472, 6.788], [4.443, 1.232, 8.435], [8.028, 6.38, 10.014], [10.605, 10.658, 10.011], [3.151, 5.31, 9.456], [6.416, 2.059, 9.591], [9.781, 9.884, 1.015], [5.17, 9.583, 0.056], [7.661, 3.003, 5.046], [4.139, 8.606, 2.623], [5.203, 10.669, 3.828], [9.206, 3.0, 8.482], [7.863, 11.165, 2.597], [10.658, 4.452, 10.168], [7.609, 6.899, 5.531], [1.772, 0.941, 9.538], [2.019, 10.98, 3.131], [5.415, 5.202, 4.6], [2.427, 8.549, 7.424], [7.953, 9.537, 5.331], [0.715, 6.072, 0.534], [4.539, 8.31, 5.203], [6.533, 8.397, 3.448], [1.987, 9.568, 5.298], [0.5, 0.472, 5.122]], "Si": [[3.2, 7.348, 2.211], [8.631, 7.701, 9.248], [1.857, 0.768, 1.847], [5.066, 9.024, 3.884], [4.015, 4.91, 3.896], [6.857, 2.933, 10.957], [0.413, 4.533, 0.28], [1.04, 0.806, 6.64], [10.499, 6.267, 7.308], [9.169, 3.445, 4.693], [4.87, 0.373, 7.133], [10.631, 2.396, 2.188], [9.742, 2.117, 7.222], [4.24, 5.368, 8.281], [0.483, 0.576, 10.375], [4.551, 8.156, 10.966], [0.98, 10.358, 4.286], [9.761, 3.116, 10.003], [9.193, 6.353, 5.181], [8.839, 11.201, 1.298], [7.757, 8.215, 4.479], [6.48, 5.962, 10.225]]}}, "structure_relaxed_by_dft": {"cubic_cell_side_angstrom": 11.233, "positions_angstrom": {"B": [[10.286, 9.498, 10.855], [5.027, 2.038, 9.355], [2.3, 9.759, 6.792]], "La": [[1.618, 7.332, 9.621], [2.066, 7.015, 5.628], [3.885, 3.726, 0.923], [5.118, 8.429, 7.454], [5.645, 0.046, 1.419], [2.243, 2.983, 8.767], [7.38, 0.44, 4.939], [8.031, 10.808, 8.964], [3.371, 1.522, 4.45], [6.502, 4.621, 6.364], [10.919, 7.896, 2.031]], "O": [[3.384, 1.286, 1.658], [1.803, 7.421, 3.006], [10.646, 6.985, 5.81], [11.198, 1.549, 7.603], [1.728, 3.655, 0.02], [10.02, 7.274, 8.499], [7.8, 0.141, 0.014], [0.952, 1.946, 2.495], [10.723, 3.83, 1.474], [6.166, 10.743, 7.483], [6.095, 2.365, 0.989], [5.197, 1.336, 5.867], [6.297, 4.502, 10.869], [7.475, 8.44, 8.384], [2.709, 5.012, 4.777], [9.874, 1.218, 1.386], [1.08, 0.135, 0.593], [9.744, 2.505, 3.52], [1.301, 10.597, 7.343], [8.707, 0.92, 6.982], [3.69, 10.493, 6.801], [4.18, 2.672, 10.18], [10.808, 1.947, 10.31], [3.934, 8.109, 9.492], [11.071, 9.554, 3.602], [5.692, 7.005, 11.19], [3.878, 5.844, 2.498], [0.13, 8.6, 11.005], [3.969, 6.359, 7.068], [2.299, 1.82, 6.536], [8.464, 3.075, 10.947], [4.591, 3.904, 7.694], [4.092, 3.37, 3.277], [9.34, 5.001, 4.263], [10.109, 3.082, 5.968], [3.202, 7.569, 0.589], [0.748, 5.789, 7.712], [9.068, 8.912, 10.222], [5.794, 5.952, 8.746], [9.106, 7.494, 3.829], [9.145, 5.46, 6.792], [4.437, 1.244, 8.423], [8.036, 6.391, 10.026], [10.583, 10.684, 10.001], [3.163, 5.312, 9.475], [6.413, 2.101, 9.565], [9.77, 9.885, 1.009], [5.122, 9.599, 0.07], [7.679, 3.015, 5.074], [4.14, 8.583, 2.629], [5.207, 10.668, 3.805], [9.221, 3.015, 8.477], [7.856, 11.183, 2.589], [10.65, 4.475, 10.188], [7.617, 6.899, 5.527], [1.782, 0.925, 9.495], [2.047, 10.941, 3.104], [5.422, 5.208, 4.61], [2.393, 8.503, 7.424], [7.933, 9.543, 5.34], [0.703, 6.089, 0.565], [4.579, 8.314, 5.208], [6.553, 8.394, 3.425], [1.992, 9.527, 5.293], [0.605, 0.491, 5.104]], "Si": [[3.192, 7.333, 2.222], [8.625, 7.71, 9.241], [1.871, 0.749, 1.831], [5.083, 9.021, 3.872], [4.03, 4.886, 3.902], [6.864, 2.945, 10.949], [0.406, 4.547, 0.305], [1.054, 0.789, 6.667], [10.493, 6.241, 7.322], [9.186, 3.445, 4.687], [4.833, 0.364, 7.127], [10.631, 2.379, 2.189], [9.739, 2.128, 7.21], [4.252, 5.369, 8.294], [0.494, 0.579, 10.35], [4.532, 8.159, 10.976], [1.012, 10.339, 4.275], [9.771, 3.127, 10.002], [9.202, 6.353, 5.18], [8.828, 11.207, 1.285], [7.762, 8.219, 4.478], [6.483, 5.983, 10.235]]}}, "run_times": ["melt and quench on the learned potential PET-MAD-S 1.6 (with VASP's single points, to correct its pressure), 6 runs (101 atoms): 3,577 to 8,761 s each on 4 vCPUs (AMD EPYC, Intel Xeon).", "r²SCAN+rVV10 relaxation in VASP, 6 runs (101 atoms): 383 to 1,418 s each on 16 vCPUs (AMD EPYC, Intel Xeon).", "r²SCAN response to a field in VASP, 4 runs (101 atoms): 1,024 to 3,179 s each on 16 vCPUs (AMD EPYC, Intel Xeon).", "r²SCAN+rVV10 force constants in VASP, 4 runs (101 atoms): 665 to 795 s each on 16 vCPUs (AMD EPYC, Intel Xeon).", "r²SCAN+rVV10 elastic constants in VASP, 6 runs (101 atoms): 1,046 to 1,661 s each on 16 vCPUs (AMD EPYC).", "HSE06 levels in VASP, 4 runs (101 atoms): 204 to 375 s each on 16 vCPUs (AMD EPYC, Intel Xeon).", "r²SCAN optical spectrum in VASP, 4 runs (101 atoms): 511 to 825 s each on 16 vCPUs (Intel Xeon).", "r²SCAN response to a field in VASP (again, by damped steps, as the Born charges had missed their sum rule) (101 atoms): 3,005 s on 16 vCPUs (AMD EPYC)."]}